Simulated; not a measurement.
{"material": "amorphous Al₄₅Si₂₈Zr₁₅Sr₁₂ oxide", "family": "silicate glasses and oxynitrides", "design": {"base": "Al", "second": "Zr", "second_percent": 15, "third": "Si", "third_percent": 28, "fourth": "Sr", "fourth_percent": 12, "nitrogen": 0}, "nominal_atomic_percent": {"Al": 16.95, "O": 62.34, "Si": 10.55, "Sr": 4.52, "Zr": 5.65}, "method": "One cell of this glass, which learned potentials quenched from the melt and DFT then relaxed. One cell's values scatter about the glass's. Springs kept the hot anions from pairing. So fast a quench leaves more disorder than a real glass has, and the composition may really crystallise or unmix. VASP then calculated the cells in r²SCAN+rVV10 at one k-point, without spin. A cell counts as relaxed if no force is over 0.15 eV/Å. A learned potential proposes how the ions follow a strain or a field, and directions in which it slides are pinned. That can leave one cell's modulus a fifth too high. The moduli are Voigt's averages, an upper bound. Neighbours are counted within 1.32 times the cation's usual distance to its three nearest anions, and their means are over the cations. The mean bond length averages each kind of bond's median. The formation energy is from the elements' crystals and molecules, whose runs had their own cutoff and k-meshes, with no correction. The electrons' responses are plain r²SCAN's. The spectrum is of independent electrons on a finer mesh, with the empty bands raised by HSE06's shift. Tauc's line is fitted where α is 30,000 to 200,000 per cm, and no gap is given where it ends well below the cells' lowest transitions. The index is at 633 nm, from ε∞ in a finite field, with that spectrum's dispersion.", "check_against_measurements": {"summary": "Against measurements on dense films and bulk glasses of oxides and oxynitrides, this method's mean error, and its root-mean-square error in a change, were: density 1% low and 5% (45 cases); Young's modulus 18% low and 21% (29 cases); index 1% high and 3% (34 cases); dielectric constant κ 3% low and 37% (76 cases); Tauc gap 13% low and 23% (31 cases, and 1 with no value). Over amorphous materials of all sorts, they were 1% high and 2% for 50 bond lengths, and 1% high and 13% for 53 coordination numbers. No formation energy or thermal conductivity was compared.", "properties": {"density": {"bar": "met", "least_change_taken_as_resolved": "12%"}, "Young's modulus": {"bar": "missed, with an error in a change of 21% (23% among films), against a bar of 11% and 64% for predicting no change", "least_change_taken_as_resolved": "26%"}, "refractive index": {"bar": "missed, with an error in a change of 4.1% among films, against a bar of 3.5% and 19% for predicting no change", "least_change_taken_as_resolved": "7%"}, "dielectric constant κ": {"bar": "missed, with an error in a change of 37% (45% among films), against a bar of 15% and 90% for predicting no change", "least_change_taken_as_resolved": "45%"}, "Tauc gap": {"bar": "missed, with an error in a change of 23%, against a bar of 9% and 39% for predicting no change", "least_change_taken_as_resolved": "26%"}, "mean bond length": {"bar": "missed, with an error in a change of 2.7% among films, against a bar of 2% and 22% for predicting no change", "least_change_taken_as_resolved": "4%"}, "mean coordination number": {"bar": "missed, with an error in a change of 13% (15% among films), against a bar of 10% and 69% for predicting no change", "least_change_taken_as_resolved": "17%"}}}, "atoms_in_the_cell": {"Al": 18, "O": 65, "Si": 11, "Sr": 4, "Zr": 6}, "density_g_per_cm3": 3.469, "youngs_modulus_gpa": 91.343, "mean_coordination": 4.923, "mean_bond_length_angstrom": 1.945, "formation_energy_ev_per_atom": -3.249, "bulk_modulus_gpa": 83.008, "shear_modulus_gpa": 34.689, "failures": [], "structure_from_the_learned_potential": {"cubic_cell_side_angstrom": 10.966, "positions_angstrom": {"Al": [[1.455, 3.492, 5.961], [2.759, 5.287, 8.036], [7.016, 3.618, 7.129], [4.803, 8.053, 8.37], [3.172, 8.336, 2.918], [6.56, 5.845, 5.028], [5.117, 5.665, 9.83], [9.23, 7.879, 5.217], [10.903, 8.016, 2.458], [9.04, 5.801, 3.116], [3.806, 5.31, 1.599], [4.585, 7.932, 5.422], [7.118, 1.738, 1.203], [2.803, 10.117, 6.947], [3.266, 5.71, 4.192], [2.661, 1.766, 3.412], [5.269, 3.471, 3.276], [7.572, 10.633, 5.739]], "O": [[3.682, 4.298, 3.201], [7.064, 3.288, 8.877], [4.318, 6.504, 0.251], [1.815, 2.419, 10.288], [5.842, 2.502, 6.476], [7.845, 3.685, 0.761], [6.535, 7.625, 8.553], [1.62, 5.305, 4.876], [9.352, 4.112, 3.499], [9.786, 2.474, 8.514], [10.919, 3.996, 0.174], [6.718, 5.745, 10.51], [2.258, 7.843, 10.413], [2.824, 4.003, 6.904], [9.587, 8.589, 3.521], [5.727, 2.233, 0.101], [2.753, 10.946, 3.504], [0.206, 2.114, 6.391], [4.838, 6.224, 4.82], [5.568, 4.732, 1.741], [8.903, 10.192, 1.246], [2.739, 7.444, 5.075], [1.44, 8.787, 3.203], [9.938, 10.368, 9.772], [5.95, 0.149, 1.577], [9.332, 5.218, 9.229], [6.399, 10.956, 6.944], [8.758, 7.077, 7.059], [3.12, 6.615, 2.632], [8.618, 0.976, 5.099], [4.62, 4.038, 9.503], [3.839, 0.538, 6.636], [3.777, 8.95, 1.378], [6.925, 10.371, 4.106], [2.452, 4.565, 0.779], [8.238, 1.342, 10.751], [10.87, 8.449, 0.791], [8.862, 9.478, 5.906], [1.84, 10.834, 0.085], [1.716, 2.727, 4.426], [0.047, 0.009, 3.686], [1.91, 1.926, 1.83], [8.182, 6.509, 4.512], [10.641, 1.284, 0.5], [4.406, 1.848, 3.612], [6.522, 4.199, 4.402], [10.879, 7.292, 5.697], [4.48, 8.964, 3.972], [5.072, 1.482, 8.741], [6.568, 2.427, 2.756], [10.647, 6.322, 2.699], [6.371, 7.678, 5.972], [4.604, 8.84, 9.91], [6.757, 5.395, 6.869], [10.609, 7.852, 9.057], [8.661, 1.469, 2.482], [1.661, 6.54, 7.296], [1.566, 10.015, 5.664], [7.954, 6.117, 1.751], [10.897, 4.469, 6.828], [4.077, 8.781, 6.955], [1.543, 4.955, 9.267], [1.735, 10.011, 8.33], [4.185, 6.374, 8.477], [8.573, 3.318, 6.335]], "Si": [[7.163, 6.983, 7.23], [10.052, 3.075, 7.034], [1.497, 4.02, 10.567], [1.403, 10.226, 4.074], [3.705, 8.026, 0.053], [5.251, 1.136, 7.125], [5.653, 2.789, 9.574], [9.416, 0.251, 0.086], [6.997, 5.058, 0.985], [1.415, 6.729, 5.704], [1.302, 1.334, 0.458]], "Sr": [[4.281, 0.195, 10.739], [8.718, 7.784, 10.731], [0.706, 4.102, 2.661], [10.585, 10.836, 7.233]], "Zr": [[8.119, 2.715, 4.078], [5.181, 10.896, 3.304], [10.498, 6.243, 7.983], [9.059, 10.65, 3.305], [9.206, 3.435, 10.178], [0.838, 9.191, 10.07]]}}, "structure_relaxed_by_dft": {"cubic_cell_side_angstrom": 10.936, "positions_angstrom": {"Al": [[1.468, 3.488, 5.941], [2.778, 5.29, 8.009], [7.015, 3.59, 7.116], [4.787, 8.07, 8.333], [3.171, 8.349, 2.915], [6.553, 5.814, 5.025], [5.185, 5.714, 9.765], [9.203, 7.853, 5.238], [10.867, 8.005, 2.476], [9.032, 5.774, 3.141], [3.847, 5.329, 1.576], [4.595, 7.938, 5.405], [7.073, 1.722, 1.194], [2.78, 10.099, 6.927], [3.277, 5.723, 4.176], [2.599, 1.763, 3.371], [5.252, 3.453, 3.249], [7.527, 10.592, 5.743]], "O": [[3.69, 4.322, 3.178], [7.06, 3.241, 8.857], [4.409, 6.546, 0.25], [1.822, 2.424, 10.232], [5.837, 2.487, 6.436], [7.852, 3.611, 0.789], [6.496, 7.543, 8.591], [1.63, 5.31, 4.859], [9.356, 4.088, 3.499], [9.77, 2.375, 8.471], [10.926, 3.996, 0.202], [6.779, 5.692, 10.474], [2.259, 7.793, 10.436], [2.839, 4.002, 6.881], [9.539, 8.569, 3.53], [5.675, 2.257, 0.118], [2.721, 10.92, 3.481], [0.241, 2.081, 6.366], [4.853, 6.235, 4.799], [5.581, 4.686, 1.718], [8.861, 10.148, 1.232], [2.755, 7.44, 5.055], [1.429, 8.763, 3.205], [9.881, 10.288, 9.727], [5.933, 0.129, 1.521], [9.354, 5.058, 9.183], [6.364, 10.918, 6.962], [8.751, 7.024, 7.084], [3.149, 6.632, 2.607], [8.587, 0.954, 5.095], [4.641, 4.09, 9.462], [3.804, 0.556, 6.603], [3.774, 8.98, 1.378], [6.895, 10.345, 4.095], [2.51, 4.574, 0.741], [8.125, 1.273, 10.676], [10.827, 8.43, 0.814], [8.803, 9.43, 5.933], [1.729, 10.813, 0.095], [1.699, 2.742, 4.398], [0.019, 0.014, 3.663], [1.795, 1.931, 1.815], [8.169, 6.484, 4.53], [10.513, 1.372, 0.345], [4.338, 1.862, 3.527], [6.523, 4.185, 4.362], [10.854, 7.3, 5.672], [4.484, 8.975, 3.962], [5.018, 1.511, 8.717], [6.53, 2.337, 2.791], [10.628, 6.318, 2.726], [6.359, 7.672, 6.012], [4.563, 8.88, 9.858], [6.741, 5.36, 6.857], [10.554, 7.765, 9.096], [8.646, 1.465, 2.452], [1.661, 6.53, 7.276], [1.542, 9.994, 5.653], [7.954, 6.068, 1.775], [10.887, 4.427, 6.795], [4.066, 8.791, 6.919], [1.53, 4.964, 9.22], [1.734, 9.953, 8.322], [4.167, 6.397, 8.449], [8.564, 3.296, 6.313]], "Si": [[7.156, 6.941, 7.249], [10.041, 3.03, 7.008], [1.518, 4.035, 10.531], [1.372, 10.204, 4.063], [3.719, 8.04, 0.058], [5.218, 1.142, 7.108], [5.631, 2.806, 9.552], [9.331, 0.219, 0.041], [7.022, 5.005, 0.983], [1.417, 6.733, 5.683], [1.223, 1.365, 0.418]], "Sr": [[4.184, 0.254, 10.708], [8.653, 7.777, 10.748], [0.745, 4.157, 2.654], [10.532, 10.804, 7.223]], "Zr": [[8.112, 2.697, 4.07], [5.168, 10.898, 3.258], [10.504, 6.166, 8.005], [8.998, 10.608, 3.291], [9.236, 3.298, 10.182], [0.822, 9.122, 10.051]]}}, "run_times": ["melt and quench on the learned potential PET-MAD-S 1.6 (with VASP's single points, to correct its pressure), 6 runs (96 to 104 atoms): 5,725 to 6,380 s each on 4 vCPUs (AMD EPYC).", "r²SCAN+rVV10 relaxation in VASP, 6 runs (96 to 104 atoms): 234 to 790 s each on 16 vCPUs (AMD EPYC, Intel Xeon).", "r²SCAN response to a field in VASP, 4 runs (96 to 103 atoms): 1,134 to 2,473 s each on 16 vCPUs (AMD EPYC, Intel Xeon).", "r²SCAN+rVV10 force constants in VASP, 4 runs (96 to 103 atoms): 555 to 855 s each on 16 vCPUs (AMD EPYC).", "r²SCAN+rVV10 elastic constants in VASP, 6 runs (96 to 104 atoms): 837 to 1,039 s each on 16 vCPUs (AMD EPYC, Intel Xeon).", "HSE06 levels in VASP, 4 runs (96 to 103 atoms): 161 to 220 s each on 16 vCPUs (AMD EPYC).", "r²SCAN optical spectrum in VASP, 4 runs (96 to 103 atoms): 470 to 959 s each on 16 vCPUs (AMD EPYC, Intel Xeon)."]}